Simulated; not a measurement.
{"formula": "Ni(N2H5)2(SO4)2", "space_group": "P-1", "property": "infrared spectrum", "method": {"name": "r²SCAN+U+rVV10 (U = 2.4 eV on Ni), from the harmonic vibrations at Γ and the Born charges, with those charges from Berry phases, and with the electronic permittivity in HSE06", "program": "dft", "known_error": "In our tests of r²SCAN on 200 measured infrared and Raman lines of 41 crystals, half of the frequencies were within 1.6% and nine in ten within 7%, soft ones worst, but no intensity was compared with a measurement; none of those tests was on a magnet."}, "notes": ["In our tests HSE06's electronic permittivity was 5% below the measured one in MnO, and 7 to 25% below PBEsol+U's in four oxides.", "By symmetry, the optical modes are 36Ag, seen in Raman spectra alone; and 36Au, seen in infrared spectra alone.", "Only a few kinds of bond are examined in naming a mode's motion, so it may also stretch others.", "The lines are at their harmonic, transverse frequencies. Stability away from Γ wasn't calculated. Intensities are areas, averaged over directions and for a mole of the formula as it's written. A relative one has the largest as 100, and is null where symmetry forbids the line. Only the main shares of the kinetic energy are given.", "Harmonic stretches of bonds to H lie several per cent above the real ones.", "The remaining notes are on the crystal's structure and ground state.", "In our tests on oxides of divalent Mn or Ni, the gap in r²SCAN with a U was mostly too narrow, by up to 1.8 eV.", "r²SCAN+U+rVV10 can choose the wrong magnetic order, or give one to a crystal that really has none."], "structure": {"cell": {"a": 5.234, "b": 5.774, "c": 7.217, "alpha": 89.65, "beta": 105.53, "gamma": 99.59}, "sites": [["Ni", "1a", 0, 0, 0], ["N", "2i", 0.0721, 0.8394, 0.2624], ["N", "2i", 0.2286, 0.6535, 0.2815], ["H", "2i", 0.1093, 0.2366, 0.7182], ["H", "2i", 0.1668, 0.951, 0.3788], ["H", "2i", 0.1166, 0.5112, 0.1932], ["H", "2i", 0.2766, 0.6019, 0.4238], ["H", "2i", 0.402, 0.7144, 0.2437], ["S", "2i", 0.3667, 0.7608, 0.7884], ["O", "2i", 0.1487, 0.7374, 0.8903], ["O", "2i", 0.3143, 0.5457, 0.6632], ["O", "2i", 0.359, 0.97, 0.6713], ["O", "2i", 0.3709, 0.226, 0.0658]], "relaxed_in": "r²SCAN+U+rVV10 (U = 2.4 eV on Ni)", "starting_structure": "a measured one from the Crystallography Open Database"}, "values": {"infrared_active_lines": 36, "strongest_line_cm-1": 3040, "its_intensity_km_per_mol": 3116, "total_intensity_km_per_mol": 17060, "highest_polar_longitudinal_frequency_cm-1": 3466, "lines": [{"frequency_cm-1": 73, "symmetry": "Ag", "relative_intensity": null, "raman_active": true, "kinetic_energy": "O 52%, N 21%, S 16%"}, {"frequency_cm-1": 96, "symmetry": "Ag", "relative_intensity": null, "raman_active": true, "kinetic_energy": "O 50%, S 24%, N 21%", "motion": "shifts SO₄ groups"}, {"frequency_cm-1": 109, "symmetry": "Au", "relative_intensity": 1, "raman_active": false, "kinetic_energy": "O 65%, N 18%", "motion": "turns SO₄ groups"}, {"frequency_cm-1": 114, "symmetry": "Ag", "relative_intensity": null, "raman_active": true, "kinetic_energy": "O 75%", "motion": "turns SO₄ groups"}, {"frequency_cm-1": 136, "symmetry": "Au", "relative_intensity": 3, "raman_active": false, "kinetic_energy": "O 32%, N 27%, H 26%"}, {"frequency_cm-1": 147, "symmetry": "Ag", "relative_intensity": null, "raman_active": true, "kinetic_energy": "O 74%, S 21%", "motion": "shifts SO₄ groups"}, {"frequency_cm-1": 153, "symmetry": "Au", "relative_intensity": 0, "raman_active": false, "kinetic_energy": "O 79%", "motion": "turns SO₄ groups"}, {"frequency_cm-1": 175, "symmetry": "Ag", "relative_intensity": null, "raman_active": true, "kinetic_energy": "O 44%, N 30%, H 19%"}, {"frequency_cm-1": 177, "symmetry": "Au", "relative_intensity": 5, "raman_active": false, "kinetic_energy": "O 41%, Ni 30%, N 17%"}, {"frequency_cm-1": 189, "symmetry": "Ag", "relative_intensity": null, "raman_active": true, "kinetic_energy": "O 44%, N 34%"}, {"frequency_cm-1": 191, "symmetry": "Au", "relative_intensity": 3, "raman_active": false, "kinetic_energy": "Ni 27%, O 26%, N 24%"}, {"frequency_cm-1": 216, "symmetry": "Ag", "relative_intensity": null, "raman_active": true, "kinetic_energy": "O 50%, N 38%"}, {"frequency_cm-1": 218, "symmetry": "Ag", "relative_intensity": null, "raman_active": true, "kinetic_energy": "O 54%, N 27%, H 15%"}, {"frequency_cm-1": 230, "symmetry": "Au", "relative_intensity": 5, "raman_active": false, "kinetic_energy": "N 38%, Ni 25%, O 19%"}, {"frequency_cm-1": 241, "symmetry": "Au", "relative_intensity": 3, "raman_active": false, "kinetic_energy": "Ni 47%, O 39%"}, {"frequency_cm-1": 254, "symmetry": "Ag", "relative_intensity": null, "raman_active": true, "kinetic_energy": "N 51%, O 27%", "motion": "shifts N₂H₅ groups"}, {"frequency_cm-1": 256, "symmetry": "Au", "relative_intensity": 12, "raman_active": false, "kinetic_energy": "N 44%, O 24%"}, {"frequency_cm-1": 263, "symmetry": "Au", "relative_intensity": 10, "raman_active": false, "kinetic_energy": "O 47%, N 23%"}, {"frequency_cm-1": 308, "symmetry": "Ag", "relative_intensity": null, "raman_active": true, "kinetic_energy": "N 53%, O 30%"}, {"frequency_cm-1": 321, "symmetry": "Au", "relative_intensity": 7, "raman_active": false, "kinetic_energy": "N 46%, Ni 25%"}, {"frequency_cm-1": 378, "symmetry": "Au", "relative_intensity": 3, "raman_active": false, "kinetic_energy": "H 79%"}, {"frequency_cm-1": 387, "symmetry": "Ag", "relative_intensity": null, "raman_active": true, "kinetic_energy": "N 58%, H 38%", "motion": "turns N₂H₅ groups"}, {"frequency_cm-1": 410, "symmetry": "Ag", "relative_intensity": null, "raman_active": true, "kinetic_energy": "H 68%, N 27%", "motion": "turns N₂H₅ groups"}, {"frequency_cm-1": 424, "symmetry": "Au", "relative_intensity": 2, "raman_active": false, "kinetic_energy": "N 45%, O 24%, Ni 16%", "motion": "stretches Ni–N"}, {"frequency_cm-1": 439, "symmetry": "Ag", "relative_intensity": null, "raman_active": true, "kinetic_energy": "O 96%", "motion": "bends SO₄ groups"}, {"frequency_cm-1": 457, "symmetry": "Au", "relative_intensity": 0, "raman_active": false, "kinetic_energy": "O 79%", "motion": "bends SO₄ groups"}, {"frequency_cm-1": 474, "symmetry": "Ag", "relative_intensity": null, "raman_active": true, "kinetic_energy": "O 98%", "motion": "bends SO₄ groups"}, {"frequency_cm-1": 498, "symmetry": "Au", "relative_intensity": 1, "raman_active": false, "kinetic_energy": "O 88%", "motion": "bends SO₄ groups"}, {"frequency_cm-1": 589, "symmetry": "Ag", "relative_intensity": null, "raman_active": true, "kinetic_energy": "O 56%, H 21%, S 21%", "motion": "bends SO₄ groups"}, {"frequency_cm-1": 592, "symmetry": "Au", "relative_intensity": 5, "raman_active": false, "kinetic_energy": "O 67%, S 23%", "motion": "bends SO₄ groups"}, {"frequency_cm-1": 605, "symmetry": "Au", "relative_intensity": 10, "raman_active": false, "kinetic_energy": "O 70%, S 24%", "motion": "bends SO₄ groups"}, {"frequency_cm-1": 614, "symmetry": "Ag", "relative_intensity": null, "raman_active": true, "kinetic_energy": "O 61%, H 21%", "motion": "bends SO₄ groups"}, {"frequency_cm-1": 617, "symmetry": "Au", "relative_intensity": 13, "raman_active": false, "kinetic_energy": "O 58%, H 19%, S 16%", "motion": "bends SO₄ groups"}, {"frequency_cm-1": 617, "symmetry": "Ag", "relative_intensity": null, "raman_active": true, "kinetic_energy": "O 64%, S 20%", "motion": "bends SO₄ groups"}, {"frequency_cm-1": 649, "symmetry": "Ag", "relative_intensity": null, "raman_active": true, "kinetic_energy": "O 53%, H 30%", "motion": "bends SO₄ groups"}, {"frequency_cm-1": 668, "symmetry": "Au", "relative_intensity": 3, "raman_active": false, "kinetic_energy": "H 50%, O 33%"}, {"frequency_cm-1": 975, "symmetry": "Au", "relative_intensity": 7, "raman_active": false, "kinetic_energy": "O 94%", "motion": "stretches S–O"}, {"frequency_cm-1": 978, "symmetry": "Ag", "relative_intensity": null, "raman_active": true, "kinetic_energy": "O 94%", "motion": "stretches S–O"}, {"frequency_cm-1": 1033, "symmetry": "Ag", "relative_intensity": null, "raman_active": true, "kinetic_energy": "N 40%, O 34%, S 20%"}, {"frequency_cm-1": 1034, "symmetry": "Au", "relative_intensity": 58, "raman_active": false, "kinetic_energy": "O 55%, S 37%", "motion": "stretches S–O antisymmetrically"}, {"frequency_cm-1": 1039, "symmetry": "Au", "relative_intensity": 6, "raman_active": false, "kinetic_energy": "N 90%", "motion": "stretches N–N"}, {"frequency_cm-1": 1042, "symmetry": "Ag", "relative_intensity": null, "raman_active": true, "kinetic_energy": "N 49%, O 27%, S 20%"}, {"frequency_cm-1": 1058, "symmetry": "Ag", "relative_intensity": null, "raman_active": true, "kinetic_energy": "H 47%, O 29%, S 20%"}, {"frequency_cm-1": 1067, "symmetry": "Au", "relative_intensity": 59, "raman_active": false, "kinetic_energy": "O 37%, H 34%, S 26%", "motion": "stretches S–O antisymmetrically"}, {"frequency_cm-1": 1110, "symmetry": "Au", "relative_intensity": 61, "raman_active": false, "kinetic_energy": "O 47%, S 36%", "motion": "stretches S–O antisymmetrically"}, {"frequency_cm-1": 1128, "symmetry": "Ag", "relative_intensity": null, "raman_active": true, "kinetic_energy": "O 42%, S 32%, H 21%", "motion": "stretches S–O antisymmetrically"}, {"frequency_cm-1": 1150, "symmetry": "Au", "relative_intensity": 9, "raman_active": false, "kinetic_energy": "H 59%, O 20%, S 17%", "motion": "bends N₂H₅ groups"}, {"frequency_cm-1": 1185, "symmetry": "Ag", "relative_intensity": null, "raman_active": true, "kinetic_energy": "H 51%, O 24%, S 22%"}, {"frequency_cm-1": 1203, "symmetry": "Au", "relative_intensity": 2, "raman_active": false, "kinetic_energy": "H 73%", "motion": "bends N₂H₅ groups"}, {"frequency_cm-1": 1211, "symmetry": "Ag", "relative_intensity": null, "raman_active": true, "kinetic_energy": "H 64%, O 16%", "motion": "bends N₂H₅ groups"}, {"frequency_cm-1": 1339, "symmetry": "Ag", "relative_intensity": null, "raman_active": true, "kinetic_energy": "H 75%, N 25%", "motion": "bends N₂H₅ groups"}, {"frequency_cm-1": 1348, "symmetry": "Au", "relative_intensity": 1, "raman_active": false, "kinetic_energy": "H 74%, N 24%", "motion": "bends N₂H₅ groups"}, {"frequency_cm-1": 1446, "symmetry": "Ag", "relative_intensity": null, "raman_active": true, "kinetic_energy": "H 81%, N 19%", "motion": "bends N₂H₅ groups"}, {"frequency_cm-1": 1452, "symmetry": "Au", "relative_intensity": 0, "raman_active": false, "kinetic_energy": "H 80%, N 20%", "motion": "bends N₂H₅ groups"}, {"frequency_cm-1": 1538, "symmetry": "Ag", "relative_intensity": null, "raman_active": true, "kinetic_energy": "H 89%", "motion": "bends N₂H₅ groups"}, {"frequency_cm-1": 1538, "symmetry": "Au", "relative_intensity": 9, "raman_active": false, "kinetic_energy": "H 88%", "motion": "bends N₂H₅ groups"}, {"frequency_cm-1": 1601, "symmetry": "Au", "relative_intensity": 3, "raman_active": false, "kinetic_energy": "H 95%", "motion": "bends N₂H₅ groups"}, {"frequency_cm-1": 1610, "symmetry": "Ag", "relative_intensity": null, "raman_active": true, "kinetic_energy": "H 96%", "motion": "bends N₂H₅ groups"}, {"frequency_cm-1": 1637, "symmetry": "Au", "relative_intensity": 3, "raman_active": false, "kinetic_energy": "H 96%", "motion": "bends N₂H₅ groups"}, {"frequency_cm-1": 1640, "symmetry": "Ag", "relative_intensity": null, "raman_active": true, "kinetic_energy": "H 95%", "motion": "bends N₂H₅ groups"}, {"frequency_cm-1": 1677, "symmetry": "Au", "relative_intensity": 5, "raman_active": false, "kinetic_energy": "H 97%", "motion": "bends N₂H₅ groups"}, {"frequency_cm-1": 1681, "symmetry": "Ag", "relative_intensity": null, "raman_active": true, "kinetic_energy": "H 97%", "motion": "bends N₂H₅ groups"}, {"frequency_cm-1": 3015, "symmetry": "Ag", "relative_intensity": null, "raman_active": true, "kinetic_energy": "H 93%", "motion": "stretches N–H"}, {"frequency_cm-1": 3040, "symmetry": "Au", "relative_intensity": 100, "raman_active": false, "kinetic_energy": "H 93%", "motion": "stretches N–H"}, {"frequency_cm-1": 3189, "symmetry": "Ag", "relative_intensity": null, "raman_active": true, "kinetic_energy": "H 93%", "motion": "stretches N–H"}, {"frequency_cm-1": 3190, "symmetry": "Au", "relative_intensity": 62, "raman_active": false, "kinetic_energy": "H 93%", "motion": "stretches N–H"}, {"frequency_cm-1": 3389, "symmetry": "Au", "relative_intensity": 24, "raman_active": false, "kinetic_energy": "H 95%", "motion": "stretches N–H symmetrically"}, {"frequency_cm-1": 3390, "symmetry": "Ag", "relative_intensity": null, "raman_active": true, "kinetic_energy": "H 95%", "motion": "stretches N–H symmetrically"}, {"frequency_cm-1": 3414, "symmetry": "Au", "relative_intensity": 26, "raman_active": false, "kinetic_energy": "H 93%", "motion": "stretches N–H"}, {"frequency_cm-1": 3415, "symmetry": "Ag", "relative_intensity": null, "raman_active": true, "kinetic_energy": "H 93%", "motion": "stretches N–H"}, {"frequency_cm-1": 3446, "symmetry": "Ag", "relative_intensity": null, "raman_active": true, "kinetic_energy": "H 91%", "motion": "stretches N–H antisymmetrically"}, {"frequency_cm-1": 3452, "symmetry": "Au", "relative_intensity": 24, "raman_active": false, "kinetic_energy": "H 92%", "motion": "stretches N–H antisymmetrically"}]}, "ground_state": {"method": "r²SCAN+U+rVV10", "program": "dft", "energy_above_hull_meV_per_atom": 85, "magnetic_order": "antiferromagnetic"}, "notes_on_the_results": {"notes": ["The Born charges, as means over directions and each element's atoms, are 2.03 for Ni, −0.45 for N, 0.49 for H, 3.57 for S and −1.53 for O. A line's dipole needn't follow from the mean Born charges, since their principal values run from −0.68 to −0.10 for N, from 0.17 to 1.35 for H and from −2.62 to −0.88 for O."]}, "run_times": {"this_property": ["r²SCAN+U+rVV10 finite-difference Γ-point phonons with their ground state (50 atoms, 36 k-points, spin-polarised): 13 min on 16 vCPUs (AMD EPYC).", "r²SCAN+U+rVV10 single point with Berry-phase polarisation, 76 runs (50 atoms, 36 k-points, spin-polarised): 8 s to 1.9 min each on 16 vCPUs, summing to 36 min.", "HSE06 single point (50 atoms, 8 k-points, spin-polarised): 19 s on 16 vCPUs (AMD EPYC).", "HSE06 DFPT permittivity and Born charges with their ground state (50 atoms, 8 k-points, further k-points of its own for the field's response, spin-polarised): 3.7 min on 32 vCPUs (AMD EPYC).", "Together these used 15 vCPU-hours."]}}